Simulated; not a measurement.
{"formula": "Sn3GeTe4", "space_group": "P4/mmm", "property": "Bader charges", "method": {"name": "r²SCAN+rVV10, with Bader's analysis of the density", "program": "our DFT code", "known_error": "In our tests on over 100 crystals, our DFT code's and VASP's mean charges of an element differed by 0.01 e in the median, and by about 0.3 e at most, in perchlorates, where our DFT code's match a calculation with all the electrons."}, "notes": ["Sites are numbered by element in the order of the structure's list, and are given only where an element's atoms differ by 0.05 e or more.", "A Bader charge is not an oxidation state: in a salt it's usually smaller, and in an alloy it also counts how the atoms share the space.", "Our own script averages the atoms' charges, and gives any maximum of the density on a bond between two like atoms of a non-metal or metalloid to those atoms.", "Electrons between the atoms, as in an electride, count as an atom's unless the density has a maximum there.", "The values leave out spin–orbit coupling."], "caution": "The crystal's structure or ground state is in some doubt; see the notes after the results.", "values": {"mean_charges_e": {"Sn": 0.68, "Ge": 0.45, "Te": -0.63}, "charges_of_unlike_sites_e": {"Te1": -0.67, "Te2": -0.55, "Te3": -0.64}, "mean_basin_volumes_Å3": {"Sn": 25.1, "Ge": 22.2, "Te": 36.4}}, "structure": {"cell": {"a": 4.416, "c": 12.463}, "sites": [["Sn", "1a", 0, 0, 0], ["Sn", "2h", 0.5, 0.5, 0.2531], ["Ge", "1b", 0, 0, 0.5], ["Te", "1c", 0.5, 0.5, 0], ["Te", "1d", 0.5, 0.5, 0.5], ["Te", "2g", 0, 0, 0.2581]], "relaxed_in": "r²SCAN+rVV10", "starting_structure": "a calculated one from the Alexandria database"}, "ground_state": {"method": "r²SCAN+rVV10", "program": "our DFT code", "energy_above_hull_meV_per_atom": 31, "magnetic_order": "none"}, "notes_on_the_results": {"notes": ["The remaining notes are on the crystal's structure and ground state.", "The ground state's bands, in r²SCAN+rVV10, touch or overlap only slightly, and that functional can close a real gap."]}, "run_times": {"this_property": ["Our DFT code, r²SCAN+rVV10 single point with Bader charges (8 atoms, 384 k-points): 26 s on 4 vCPUs (AMD EPYC)."]}}